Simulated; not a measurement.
{"formula": "Sr3Pd3Zn", "space_group": "C2/m", "property": "Bader charges", "method": {"name": "r²SCAN, with Bader's analysis of the density", "program": "our DFT code", "known_error": "In our tests on over 100 crystals, our DFT code's and VASP's mean charges of an element differed by 0.01 e in the median, and by about 0.3 e at most, in perchlorates, where our DFT code's match a calculation with all the electrons."}, "notes": ["Sites are numbered by element in the order of the structure's list, and are given only where an element's atoms differ by 0.05 e or more.", "A Bader charge is not an oxidation state: in a salt it's usually smaller, and in an alloy it also counts how the atoms share the space.", "Our own script averages the atoms' charges, and gives any maximum of the density on a bond between two like atoms of a non-metal or metalloid to those atoms.", "Electrons between the atoms, as in an electride, count as an atom's unless the density has a maximum there."], "values": {"mean_charges_e": {"Sr": 1.3, "Pd": -1.28, "Zn": -0.05}, "charges_of_unlike_sites_e": {"Pd1": -1.06, "Pd2": -1.39, "Pd3": -1.4}, "mean_basin_volumes_Å3": {"Sr": 20.8, "Pd": 32.0, "Zn": 18.8}}, "structure": {"cell": {"a": 11.416, "b": 4.38, "c": 15.181, "beta": 111.14}, "sites": [["Sr", "4i", 0.0269, 0, 0.3839], ["Sr", "4i", 0.1016, 0, 0.9229], ["Sr", "4i", 0.2446, 0, 0.2322], ["Pd", "4i", 0.365, 0, 0.4585], ["Pd", "4i", 0.3917, 0, 0.9206], ["Pd", "4i", 0.4467, 0, 0.7571], ["Zn", "4i", 0.2596, 0, 0.5917]], "relaxed_in": "r²SCAN", "starting_structure": "a calculated one from the Alexandria database"}, "ground_state": {"method": "r²SCAN", "program": "our DFT code", "energy_above_hull_meV_per_atom": 15, "magnetic_order": "none"}, "notes_on_the_results": {"notes": ["The remaining notes are on the crystal's structure and ground state.", "The crystal lies 15 meV per atom above another structure of this formula, one built by analogy with a form of Sr₃Pd₃Ag, in space group Cmcm."]}, "run_times": {"this_property": ["Our DFT code, r²SCAN single point with Bader charges (14 atoms, 288 k-points): 44 s on 16 vCPUs (Intel Xeon)."]}}